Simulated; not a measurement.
{"formula": "Zr5InSn3", "space_group": "P6_3/mcm", "property": "relaxed structure and formation energy", "method": {"name": "r²SCAN", "program": "dft", "known_error": "On alloys and other crystals with few anions or none in our tests, it missed measured formation enthalpies by 0.05 eV per atom and volumes by 1.5% on average. Its competing phases and elements may have used any of our builds. Put on one zero, their energies agreed within 0.13 meV per atom in nine of ten, but about one magnetic run in fifty ended in another state."}, "notes": ["A learned potential took the relaxation's first steps, and DFT finished it. No distortion of lower symmetry was looked for, except any that an order of spins or orbitals brings, so the crystal may be unstable against one.", "The values with spin–orbit coupling rest on a further run, with no atom moved. All the others leave it out.", "The hull is built from a list of measured and predicted phases of these elements, in the same method. Most of those were relaxed by a learned potential and then loosely by DFT, which in a few left the potential's cell as it was.", "In our tests the cohesive energies of 22 transition metals missed by 0.4 eV per atom on average, and a compound carries its elements' errors in proportion.", "The states at the Fermi level are averaged over about 0.1 eV.", "A label such as Zr1 counts that element's sites, in the structure's order.", "Our list of phases has no other structure of this formula, so none was compared.", "r²SCAN puts grey tin, the reference for Sn, about 0.1 eV per atom too far below white tin, the metal (against the real difference in Mehl et al., arXiv:2010.07168). So a metal's formation energy can be about 0.1 eV too high for each Sn atom, as our fit to measured intermetallics also finds, with a wide scatter. That changes its energy above the hull only where elemental Sn is a competing phase."], "values": {"formation_energy_eV_per_atom": -0.605, "energy_above_hull_meV_per_atom": 0, "cohesive_energy_eV_per_atom": 5.12, "band_gap_eV": 0.0, "states_at_fermi_level_per_eV_per_atom": 0.61, "unenhanced_sommerfeld_coefficient_mJ_per_K2_per_mol_of_atoms": 1.45, "density_g_per_cm3": 7.7, "volume_Å3_per_atom": 22.2, "magnetic_order": "none", "formation_energy_with_spin_orbit_eV_per_atom": -0.608, "band_gap_with_spin_orbit_eV": 0.0, "states_at_fermi_level_with_spin_orbit_per_eV_per_atom": 0.61, "dimensions_of_bonding": 3, "is_polar": false, "nearest_neighbours_Å": {"Zr–In": 2.89, "Zr–Sn": 2.96, "Zr–Zr": 2.98}, "neighbours": {"Zr1": "8 Zr (2 at 2.98 and 6 at 3.52 Å) and 6 Sn at 3.12 Å", "Zr2": "2 In at 2.89 Å, 5 Sn (1 at 2.96, 2 at 3.02 and 2 at 3.11 Å) and 4 Zr at 3.52 Å", "In": "6 Zr at 2.89 Å and 2 In at 2.98 Å", "Sn": "9 Zr at 2.96 to 3.12 Å"}, "shortest_distances_of_other_pairs_Å": {"Sn–Sn": 3.62, "In–Sn": 3.69}, "lowest_mixture_of_other_formulas": [{"formula": "Zr5Sn3", "space_group": "P6_3/mcm", "share_of_atoms": 0.415, "formation_energy_eV_per_atom": -0.633, "structure_is_from": "the Materials Project"}, {"formula": "Zr5Sn4", "space_group": "P6_3/mcm", "share_of_atoms": 0.4, "formation_energy_eV_per_atom": -0.65, "structure_is_from": "the Materials Project"}, {"formula": "Zr2In3", "space_group": "P4/m", "share_of_atoms": 0.185, "formation_energy_eV_per_atom": -0.42, "structure_is_from": "Alexandria"}], "energy_above_that_mixture_meV_per_atom": -5}, "structure": {"cell": {"a": 8.799, "c": 5.961}, "sites": [["Zr", "4d", "1/3", "2/3", 0], ["Zr", "6g", 0.2808, 0, 0.25], ["In", "2b", 0, 0, 0], ["Sn", "6g", 0.6169, 0, 0.25]], "relaxed_in": "r²SCAN", "before_relaxation": {"source": "a guess, made by putting other elements into another crystal's structure, and relaxing or resizing it with learned potentials", "space_group": "P6_3/mcm", "cell": {"a": 8.788, "c": 5.947}, "sites": [["Zr", "4d", "1/3", "2/3", 0], ["Zr", "6g", 0.2826, 0, 0.25], ["In", "2b", 0, 0, 0], ["Sn", "6g", 0.6179, 0, 0.25]]}}, "notes_on_the_results": {"notes": ["The formation energy is relative to ω-Zr (lower in r²SCAN than its usual form), tetragonal In and grey Sn.", "The relaxed crystal is itself among the listed phases, one built by analogy with a form of Zr₅AlSn₃.", "No lower state came from starting with parallel or opposed spins."]}, "run_times": {"relaxation_and_ground_state": ["The learned potential PET-MAD, first guess at the structure, which DFT may not use (18 atoms): 10 s on 4 vCPUs (Intel Xeon).", "r²SCAN single point, 7 runs (18 atoms): from 14 s (96 k-points, light settings) to 37 s (96 k-points, spin-polarised, light settings) on 4 vCPUs (AMD EPYC), summing to 3.1 min.", "r²SCAN single point, 4 runs: from 10 s (18 atoms, 96 k-points, spin-polarised, light settings) to 33 s (36 atoms, 48 k-points, spin-polarised, light settings) on 16 vCPUs (AMD EPYC), summing to 77 s.", "r²SCAN relaxation (18 atoms, 175 k-points, 4 steps): 13 s on 16 vCPUs (AMD EPYC).", "r²SCAN single point with band energies (18 atoms, 175 k-points, bands at 78 k-points): 16 s on 16 vCPUs (AMD EPYC).", "r²SCAN single point with density of states (18 atoms, 80 k-points, 640-point k-mesh for the density of states): 14 s on 16 vCPUs (AMD EPYC).", "r²SCAN+SOC single point with density of states (18 atoms, 80 k-points, 640-point k-mesh for the density of states): 38 s on 16 vCPUs (AMD EPYC).", "Together these used 55 vCPU-minutes."]}}